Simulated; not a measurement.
{"formula": "Co5Ru", "space_group": "Amm2", "property": "magnetic moments under pressure", "method": {"name": "r²SCAN, from cells of slightly less and more volume with the shape and atoms relaxed, at 0 K", "program": "dft", "known_error": "In our tests of r²SCAN on three strongly magnetic metals, the net moment's fall with pressure was within 12% of the measured one in two of them, but three times too small in YFe₂, and in 29 crystals whose d ln m/d ln V was 1 or more, another meta-GGA found no magnetic order in half, and typically differed by a factor of two in the rest."}, "notes": ["The remaining notes are on the crystal's structure and ground state.", "r²SCAN puts the magnetic metals Cr, Fe and Co too low in energy beside many of their compounds, so one that has been made can seem unstable, most of all where that element is among its competing phases.", "r²SCAN can give a metal moments that are too large, or that the real one lacks, and can choose the wrong order."], "caution": "Some of these results are doubtful; see the notes after them.", "values": {"log_moment_slope_with_log_volume": 0.87, "hydrostatic_bulk_modulus_GPa": 229}, "structure": {"cell": {"a": 4.102, "b": 2.52, "c": 13.073}, "sites": [["Co", "2a", 0, 0, 0], ["Co", "2a", 0, 0, 0.3261], ["Co", "2a", 0, 0, 0.6616], ["Co", "2b", 0.5, 0, 0.1156], ["Co", "2b", 0.5, 0, 0.7723], ["Ru", "2b", 0.5, 0, 0.4436]], "relaxed_in": "r²SCAN", "starting_structure": "a calculated one from the Alexandria database"}, "ground_state": {"method": "r²SCAN", "program": "dft", "energy_above_hull_meV_per_atom": 125, "magnetic_order": "ferromagnetic"}, "notes_on_the_results": {"notes": ["With 2% less and more volume (steps of 0.02 in ln V), and the shape and atoms relaxed, in the same magnetic order, the pressure changes by +4.81 and −4.36 GPa, which is a bulk modulus of 229 GPa. Each 1% of volume changes a by 0.37%, b by 0.33% and c by 0.29%.", "The integral of the spin density's size, which is 1.81 μB per atom, changes by −1.73% when squeezed and by +1.73% when stretched, so d ln m/d ln V is 0.87. The net moment changes by −0.157 and +0.158 μB per formula unit.", "Its elastic constants didn't settle whether the structure is mechanically stable, and these results are for it with its symmetry kept."]}, "run_times": {"this_property": ["r²SCAN relaxation in a fixed cell, 8 runs (6 atoms, 1,280 k-points, spin-polarised): from 40 s (3 steps) to 88 s (5 steps) on 16 vCPUs (Intel Xeon), summing to 7.8 min."]}}